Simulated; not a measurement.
{"formula": "KLiPu2Cl8", "space_group": "P2/m", "property": "relaxed structure and formation energy", "method": {"name": "r²SCAN+U (U = 1 eV on Pu)", "program": "dft", "known_error": "On 18 oxides and halides of Np and Pu in our tests, each left out of the fit of its elements' energies, it missed measured formation enthalpies by 0.04 eV per atom on average, but, partly against estimated enthalpies, it put some halides 0.05 to 0.27 too low."}, "notes": ["A learned potential took the relaxation's first steps, and DFT finished it. No distortion of lower symmetry was looked for, except any that an order of spins or orbitals brings, so the crystal may be unstable against one.", "The values with spin–orbit coupling rest on a further run, with no atom moved and the spins started along c. All the others leave it out.", "The hull is built from a list of measured and predicted phases of these elements, in the same method. Most of those were relaxed by a learned potential and then loosely by DFT, which in a few left the potential's cell as it was.", "The energies of the metals with a U, and of O₂, F₂ and Cl₂, each have a shift that is fitted to measured formation enthalpies.", "The density takes Pu's mass number as 244.", "A label such as Cl1 counts that element's sites, in the structure's order.", "The formation energy is relative to bcc K, bcc Li, Pu's fitted energy and Cl₂'s fitted energy.", "Our list of phases has no other structure of this formula, so none was compared.", "The moments on plutonium are the spins alone, without the orbital moment, which opposes the spin and is usually as large or larger. The real moments on plutonium, and their order, may be quite different, or they may vanish. With five 5f electrons plutonium's real moment is about 1 μB at most, and with six it is zero, so a larger spin here doesn't mean a larger real moment.", "Plutonium has no stable isotope, so this crystal is radioactive.", "The formation energy isn't corrected for spin–orbit coupling.", "In our tests on NpO₂ and PuO₂, the gap in r²SCAN+U was 0.9 to 1.4 eV too narrow (against the measured gaps in McCleskey et al., J. Appl. Phys. 113, 013515, 2013).", "With spin–orbit coupling a gap in r²SCAN+U is usually too narrow, so it needn't be nearer the real one than the gap without.", "r²SCAN+U can choose the wrong magnetic order, or give one to a crystal that really has none."], "caution": "Some of these results are doubtful; see the notes after them.", "values": {"formation_energy_eV_per_atom": -2.306, "energy_above_hull_meV_per_atom": 68, "band_gap_eV": 2.02, "gap_is_direct": true, "least_direct_gap_eV": 2.02, "density_g_per_cm3": 3.77, "volume_Å3_per_atom": 30.01, "magnetic_order": "antiferromagnetic", "kind_of_order_is_decided_in_this_method": true, "net_moment_μB_per_formula_unit": 0.0, "band_gap_with_spin_orbit_eV": 1.84, "dimensions_of_bonding": 3, "is_polar": false, "nearest_neighbours_Å": {"Li–Cl": 2.57, "Pu–Cl": 2.68, "K–Cl": 3.02}, "neighbours": {"K": "6 Cl (4 at 3.02 and 2 at 3.10 Å) [KCl₆ octahedron, angles 72 to 108°]", "Li": "6 Cl (4 at 2.57 and 2 at 2.95 Å) [LiCl₆ octahedron, uneven bonds]", "Pu": "6 Cl (2 at 2.68, 2 at 2.77 and 2 at 2.80 Å) [PuCl₆ octahedron, angles 75 to 101°]", "Cl1": "2 Pu at 2.80 Å (105° apart) and 1 K at 3.10 Å", "Cl2": "2 Pu at 2.77 Å and 1 Li at 2.95 Å", "Cl3": "1 Li at 2.57 Å, 1 Pu at 2.68 Å and 1 K at 3.02 Å"}, "lowest_mixture_of_other_formulas": [{"formula": "PuCl3", "space_group": "P6_3/m", "share_of_atoms": 0.5, "formation_energy_eV_per_atom": -2.461, "structure_is_from": "the Materials Project"}, {"formula": "K2PuCl5", "space_group": "Pnma", "share_of_atoms": 0.333, "formation_energy_eV_per_atom": -2.403, "structure_is_from": "the Materials Project"}, {"formula": "LiCl", "space_group": "Fm-3m", "share_of_atoms": 0.167, "formation_energy_eV_per_atom": -2.059, "structure_is_from": "the Materials Project"}], "energy_above_that_mixture_meV_per_atom": 68}, "structure": {"cell": {"a": 6.392, "b": 8.6, "c": 6.57, "beta": 94.36}, "sites": [["K", "1a", 0, 0, 0], ["Li", "1b", 0, 0.5, 0], ["Pu", "2l", 0.5, 0.2589, 0.5], ["Cl", "2m", 0.2864, 0, 0.6393], ["Cl", "2n", 0.2775, 0.5, 0.6605], ["Cl", "4o", 0.2314, 0.284, 0.1686]], "relaxed_in": "r²SCAN+U (U = 1 eV on Pu)", "before_relaxation": {"source": "a calculated one from the Alexandria database", "space_group": "P2/m", "cell": {"a": 6.585, "b": 8.504, "c": 6.726, "beta": 96.01}, "sites": [["K", "1a", 0, 0, 0], ["Li", "1b", 0, 0.5, 0], ["Pu", "2l", 0.5, 0.2582, 0.5], ["Cl", "2m", 0.3009, 0, 0.6467], ["Cl", "2n", 0.2933, 0.5, 0.6594], ["Cl", "4o", 0.2244, 0.2848, 0.1798]]}}, "notes_on_the_results": {"notes": ["The lowest orders that were compared lie within 1 meV per magnetic atom of each other, so in this method the crystal would order only below about 10 K, if at all, unless other pairs of spins couple more strongly.", "Through its 6 Cl, Li shares corners with 8 Pu. Through its 6 Cl, Pu shares edges with 2 Pu, and corners with 4 Li. That count leaves out K.", "Occupations of the f shells' natural orbitals, out of 1 for each spin, with U = 1 eV on Pu: Pu, majority 1.00, 0.99 × 4, 0.08, 0.06 and minority 0.05, 0.04, 0.03, 0.02, 0.01 × 2, 0.00. These 5f orbitals are found without spin–orbit coupling, which would mix them, so the real states are combinations of them.", "The electrons with a U may settle in several states, and this is the lowest that a search found in this cell.", "The band gap is direct, at the zone-boundary point k = (0.5, 0, 0). The valence bands are as high at the zone-boundary point k = (0, 0.5, 0), to within 0.01 eV. Here k is in the reciprocal axes of the conventional cell."]}, "run_times": {"relaxation_and_ground_state": ["The learned potential PET-OMat, first guess at the structure, which DFT may not use (12 atoms): 9 s on 4 vCPUs (Intel Xeon).", "r²SCAN+U single point, 23 runs (spin-polarised): from 44 s (12 atoms, 16 k-points, light settings) to 2.4 min (24 atoms, 12 k-points, light settings) on 4 vCPUs (Intel Xeon), summing to 37 min.", "r²SCAN+U single point, 2 runs (12 atoms, 108 k-points, spin-polarised): 60 to 69 s each on 16 vCPUs (Intel Xeon).", "r²SCAN+U search for the lowest filling of the orbitals, 2 runs (12 atoms, 8 k-points, spin-polarised, light settings): 50 to 62 s each on 4 vCPUs (Intel Xeon).", "r²SCAN+U relaxation (12 atoms, 36 k-points, spin-polarised, 15 steps): 2.8 min on 16 vCPUs (Intel Xeon).", "r²SCAN+U single point with band energies, 2 runs (12 atoms, 108 k-points, spin-polarised): 52 s (bands at 40 k-points) and 90 s (bands at 90 k-points) on 16 vCPUs (Intel Xeon).", "r²SCAN+U single point with band energies (12 atoms, 16 k-points, bands at 14 k-points, spin-polarised): 86 s on 4 vCPUs (Intel Xeon).", "r²SCAN+U+SOC single point with band energies, 2 runs (12 atoms, 16 k-points): 92 s (bands at 14 k-points) and 8.1 min (with a search for the band edges over many further k-points) on 16 vCPUs (Intel Xeon).", "Together these used 7.2 vCPU-hours."]}}